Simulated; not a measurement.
{"formula": "Cu2MgMn4(PO4)6", "space_group": "P1", "property": "orbital make-up of the electronic states", "method": {"name": "r²SCAN+U (U = 3 eV on Cu and 1.7 eV on Mn), with Löwdin's projections of the states", "program": "our DFT code", "known_error": "In our tests on eleven compounds of Cr to Ni, VASP's U, which acts on other orbitals than our DFT code's, gave the d states 1 to 9 points more of the valence edge, in one made the lowest empty state another band's, and moved the d states' centre up by up to 0.4 eV and the anion's p down by up to 0.6 in the five where those were compared, while another choice of orbitals often changes a share by 10 to 60% of itself."}, "notes": ["Our DFT code projects the states on free atoms' orbitals, made orthogonal by Löwdin's method, and our own script averages over energy, so counts and shares are approximate.", "A shell's centre is the mean energy of the middle 80% of its filled states, over all its element's atoms, and its marks are the means around their 10% and 90% points. Its count includes its share of the bonds, so a formally empty shell has one too.", "What a shell has below the lowest energy that is counted, as in the 2s bands of N, O and F, is left out, so its count can be short.", "Energies are from the valence-band top, and states are counted down to −12 eV. A shell may have gaps between its marks, so its centre is a mean and needn't be a level. Weight in a distant band can pull a mark far out, and the centre too.", "The U lowers the filled states of the shell that it acts on and raises the empty ones, so these figures depend on its size.", "The shares of the highest filled and the lowest empty state are means over any states that are degenerate with them. Those within 0.3 eV can differ, since a flatter band nearby can outweigh that state.", "The rest of the states lies in shells that aren't named, such as most elements' outer s, or in no orbital, as between the atoms. Most metals' empty p shells aren't projected on, so their neighbours' counts and shares take in part of that weight.", "The remaining notes are on the crystal's structure and ground state.", "In our tests on ten oxides and oxychlorides of divalent Cu, the gap in r²SCAN with a U missed measured ones by 0.4 eV on average, and was from 1.0 too narrow to 0.4 too wide.", "r²SCAN+U can choose the wrong magnetic order, or give one to a crystal that really has none.", "Where Cu is beyond divalent, the gap and the moments can be false: r²SCAN with a U gave both to LaCuO₃, whose films are paramagnetic metals (Wang et al., arXiv:2504.07369, 2025)."], "caution": "The crystal's structure or ground state is in some doubt; see the notes after the results.", "structure": {"cell": {"a": 8.134, "b": 8.134, "c": 8.655, "alpha": 112.52, "beta": 97.78, "gamma": 116.48}, "sites": [["Cu", "1a", 0.0019, -0.005, 0.003], ["Cu", "1a", 0.4931, 0.9987, 0.5129], ["Mg", "1a", 0.6052, 0.8874, 0.1128], ["Mn", "1a", 0.1076, 0.6652, 0.8316], ["Mn", "1a", 0.3563, 0.2886, 0.6768], ["Mn", "1a", 0.6307, 0.6941, 0.3444], ["Mn", "1a", 0.8833, 0.3341, 0.197], ["P", "1a", 0.0692, 0.7875, 0.5414], ["P", "1a", 0.2219, 0.4409, 0.0273], ["P", "1a", 0.4533, 0.1973, 0.2532], ["P", "1a", 0.5297, 0.7657, 0.7527], ["P", "1a", 0.7559, 0.5481, 0.9841], ["P", "1a", 0.9214, 0.2021, 0.4796], ["O", "1a", 0.0742, 0.8167, 0.729], ["O", "1a", 0.0801, 0.2959, 0.0882], ["O", "1a", 0.0762, 0.5984, 0.4255], ["O", "1a", 0.096, 0.2019, 0.5607], ["O", "1a", 0.1082, 0.5073, -0.0618], ["O", "1a", 0.2512, 0.0335, 0.1011], ["O", "1a", 0.2635, 0.9852, 0.5732], ["O", "1a", 0.2939, 0.3225, 0.9083], ["O", "1a", 0.384, 0.7679, 0.8529], ["O", "1a", 0.3964, 0.6556, 0.198], ["O", "1a", 0.4605, 0.1659, 0.417], ["O", "1a", 0.4906, 0.5436, 0.6669], ["O", "1a", 0.5051, 0.4209, 0.3057], ["O", "1a", 0.5268, 0.8318, 0.6104], ["O", "1a", 0.5965, 0.3434, 0.8081], ["O", "1a", 0.6055, 0.159, 0.179], ["O", "1a", 0.6844, 0.6808, 0.0948], ["O", "1a", 0.7296, 0.9265, 0.9185], ["O", "1a", 0.7149, 0.9934, 0.4254], ["O", "1a", 0.8456, 0.4853, 0.0985], ["O", "1a", 0.8897, 0.784, 0.4583], ["O", "1a", 0.9102, 0.6947, 0.9327], ["O", "1a", 0.9139, 0.1664, 0.2863], ["O", "1a", 0.9094, 0.3853, 0.5932]], "relaxed_in": "r²SCAN+U (U = 3 eV on Cu and 1.7 eV on Mn)", "starting_structure": "a calculated one from the Materials Project"}, "values": {"filled_shells": {"Cu 3d": {"electrons_per_atom": 9.2, "centre_eV": -3.74, "lower_mark_eV": -5.9, "upper_mark_eV": -2.0}, "Mn 3d": {"electrons_per_atom": 4.9, "centre_eV": -3.59, "lower_mark_eV": -6.5, "upper_mark_eV": -1.0}, "P 3p": {"electrons_per_atom": 1.0, "centre_eV": -5.68, "lower_mark_eV": -7.2, "upper_mark_eV": -2.7}, "O 2p": {"electrons_per_atom": 5.1, "centre_eV": -3.51, "lower_mark_eV": -7.3, "upper_mark_eV": -1.0}}, "shares_within_0.3_eV_of_the_valence_band_top_percent": {"O 2p": 63, "Mn 3d": 30, "Cu 3d": 2, "P 3p": 1, "the rest": 4}, "shares_within_0.3_eV_of_the_conduction_band_bottom_percent": {"Mn 3d": 47, "O 2p": 28, "Cu 3d": 14, "P 3p": 1, "the rest": 10}, "shares_of_the_highest_filled_state_percent": {"O 2p": 61, "Mn 3d": 32, "Cu 3d": 2, "P 3p": 1, "the rest": 4}, "shares_of_the_lowest_empty_state_percent": {"Mn 3d": 36, "Cu 3d": 32, "O 2p": 20, "P 3p": 2, "the rest": 10}, "other_spins_edge_below_the_valence_band_top_eV": 0.4, "other_spins_edge_above_the_conduction_band_bottom_eV": 2.33, "top_and_bottom_have_opposite_spins": false}, "ground_state": {"method": "r²SCAN+U", "program": "our DFT code", "energy_above_hull_meV_per_atom": 61, "magnetic_order": "ferrimagnetic"}, "notes_on_the_results": {"notes": ["The remaining notes are on the crystal's structure and ground state.", "The crystal's relaxation moved far from the starting structure.", "The electrons with a U may settle in several states, and this is the lowest that a search found in this cell."]}, "run_times": {"this_property": ["Our DFT code, r²SCAN+U single point with density of states (37 atoms, 4×4×4 k-mesh, 576-point k-mesh for the density of states, spin-polarised): 15 min on 16 vCPUs (AMD EPYC)."]}}